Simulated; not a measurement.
{"formula": "SrCuScSe2S", "space_group": "Cmcm", "property": "point defect", "of": {"defect": "N on S's site"}, "method": {"name": "HSE06 supercell at one k-point, with the atoms held where r²SCAN left them after a search in PBEsol, and corrected for its size", "program": "VASP 6.6.1, with our DFT code for the band gap and the permittivities, and pydefect 0.10.1 for the correction"}, "notes": ["Charges from +1 to −1 were calculated, in a supercell of 60 atoms whose images lie 9.9 Å apart. There, at one mean-value k-point, away from Γ, VASP relaxed ten defect structures with PBEsol, and then, with r²SCAN, the best at each charge that the defect held. A relaxation stops, often at its first step in the second functional, once it is predicted to gain under 4 meV more in the first or 8 meV in the second, and that gain is counted. One that runs out of steps may have up to 50 meV left. The size correction (after Kumagai and Oba) uses a static permittivity of 14 to 21 by axis.", "Only the nearest neighbours are listed, so longer bonds may be left out.", "A shallow level's depth isn't the hybrid's own, since the model takes its mass and permittivity from the study in r²SCAN.", "The remaining notes are on the crystal's structure and ground state.", "r²SCAN puts Cu's and Ag's filled d levels too high, so such a compound's gap is typically 0.6 to 1.1 eV too narrow, and can close."], "values": {"host_band_gap_eV": 1.62, "stable_charges": [0, -1], "transition_levels": [{"charges": "0/-1", "above_valence_band_eV": 0.02, "below_conduction_band_eV": 1.59, "kind": "shallow acceptor"}]}, "structure": {"cell": {"a": 3.935, "b": 13.292, "c": 9.914}, "sites": [["Sr", "4c", 0, 0.2606, 0.25], ["Cu", "4c", 0, 0.5253, 0.25], ["Sc", "4a", 0, 0, 0], ["Se", "8f", 0, 0.3635, 0.5564], ["S", "4c", 0, 0.9319, 0.25]], "relaxed_in": "r²SCAN", "starting_structure": "a calculated one from the Open Quantum Materials Database"}, "ground_state": {"method": "r²SCAN", "program": "our DFT code", "energy_above_hull_meV_per_atom": 0, "magnetic_order": "none"}, "notes_on_the_results": {"notes": ["VASP then ran HSE06 on two of the defect's structures and on the perfect cell, with the atoms held. Those are the states that were stable in r²SCAN or might become so, and the hybrid hasn't tested any other charge. The valence-band top is the perfect cell's highest level, moved by r²SCAN's step from its k-point to the true top, and the gap of 1.6 eV is HSE06's by our DFT code.", "As the Fermi level rises through the gap, the defect's charge goes from 0 to −1. (0/−1) is shallow: no deeper state of its hole was found, and a hydrogen-like model with a calculated band mass of 0.54 free-electron masses binds it by roughly 0.023 eV. No positive state was found to be stable in the gap.", "Counting from the valence-band top, the study from r²SCAN's energies, in the same gap, has (0/−1) shallow, about 0.023 eV from the valence-band top by a hydrogen-like model.", "At a charge of −1, it has 2 Cu at 2.11 Å, 2 Sc at 2.14 Å and 2 Sr at 2.93 Å, where S had 2 Cu at 2.33 Å, 2 Sc at 2.64 Å and 2 Sr at 3.01 Å."], "on_the_method": {"known_error": "Only two deep acceptors' levels were checked, which were 0.06 and 0.13 eV deeper than measured."}}, "run_times": {"this_property": ["Our DFT code, r²SCAN single point (12 atoms, 48 k-points): 14 s on 4 vCPUs (Intel Xeon).", "Our DFT code, HSE06 single point with band energies (12 atoms, 81 k-points, bands at 1 k-point): 94 s on 16 vCPUs (AMD EPYC).", "Our DFT code, r²SCAN single point with band energies (12 atoms, 96 k-points, bands at 4 k-points): 33 s on 4 vCPUs (Intel Xeon).", "Our DFT code, r²SCAN DFPT Γ-point phonons, permittivity and Born charges with their ground state (12 atoms, 96 k-points, further k-points of its own for the field's response): 53 s on 16 vCPUs (AMD EPYC).", "pydefect, finite-size charge corrections, 10 runs: 2 to 4 s each on 4 vCPUs (AMD EPYC), summing to 26 s.", "Its runs, timed or not, include those on the perfect crystal, and the semilocal search for the defect's structures."]}}